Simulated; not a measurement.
{"formula": "Sr5Ti5O13", "space_group": "P-1", "property": "dielectric response", "method": {"name": "PBEsol+U (U = 4 eV on Ti) perturbation theory, at 0 K, in its magnetic order", "program": "dft", "known_error": "In our tests of PBEsol on magnetic insulators, nearly all with a U, the electronic permittivity was typically 17% above the measured one (17 crystals, whose mean errors ran from 5 to 40%), and the static one typically 15% off, mostly too high, and at worst by about 43% (19, many measured at room temperature)."}, "notes": ["The indices and the reflectance, at normal incidence, hold well below the gap and above the vibrations, and the polarisability is by Clausius and Mossotti's relation. A single permittivity is a mean over directions, and the single index and the reflectance follow from the mean electronic permittivity. The principal indices are listed lowest first, and the birefringence is their spread.", "Tensors have x along a and y in the plane of a and b, and a Born tensor is that of the atom at its site's listed position, with a row for each direction of the field. An element's sites are numbered in the structure's order.", "The listed frequencies are harmonic, at Γ and transverse, with each degenerate set given once. Stability away from Γ wasn't calculated.", "The remaining notes are on the crystal's structure and ground state.", "r²SCAN+U can choose the wrong magnetic order, or give one to a crystal that really has none.", "A U can give moments to a compound with one d electron that really has none, as it does the metal SrVO₃, and VO₂, whose ions really pair."], "caution": "Some of these results are doubtful; see the notes after them.", "values": {"static_permittivity": 66.3, "electronic_permittivity": 7.73, "ionic_permittivity": 58.6, "refractive_index": 2.78, "principal_refractive_indices": [2.578, 2.667, 3.072], "birefringence": 0.494, "reflectance_below_the_gap": 0.222, "electronic_polarisability_Å3_per_formula_unit": 49.7, "static_permittivity_tensor": [[86.4, -1.8, -8.4], [-1.8, 59.7, -6.0], [-8.4, -6.0, 52.9]], "electronic_permittivity_tensor": [[8.31, -1.15, 0.74], [-1.15, 7.59, -0.3], [0.74, -0.3, 7.3]], "born_charges_e": [{"site": "Sr1", "mean": 2.44, "tensor": [[2.19, -0.15, 0.47], [0.4, 2.55, -0.53], [-0.07, -0.08, 2.57]]}, {"site": "Sr2", "mean": 2.58, "tensor": [[2.47, -0.01, -0.2], [0.17, 2.93, 0.29], [-0.02, -0.1, 2.34]]}, {"site": "Sr3", "mean": 2.45, "tensor": [[2.67, 0.31, -0.33], [-0.1, 2.11, 0.01], [-0.05, 0.07, 2.56]]}, {"site": "Ti1", "mean": 6.84, "tensor": [[6.45, 0.16, 1.15], [0.15, 6.95, -0.62], [0.35, 0.64, 7.11]]}, {"site": "Ti2", "mean": 7.08, "tensor": [[7.96, -0.93, -0.23], [-1.04, 6.91, 0.13], [0.44, -0.56, 6.37]]}, {"site": "Ti3", "mean": 4.31, "tensor": [[4.11, 0.19, -0.51], [0.7, 4.93, -0.49], [-0.66, -0.69, 3.91]]}, {"site": "O1", "mean": -3.29, "tensor": [[-6.0, -2.74, 1.85], [-0.49, -1.92, 0.14], [0.6, 0.28, -1.97]]}, {"site": "O2", "mean": -3.09, "tensor": [[-1.92, -0.6, -0.9], [0.01, -2.64, -0.96], [-0.09, -1.97, -4.71]]}, {"site": "O3", "mean": -3.04, "tensor": [[-2.94, -1.08, 0.89], [-1.43, -3.16, 1.21], [1.5, 1.43, -3.03]]}, {"site": "O4", "mean": -2.98, "tensor": [[-3.35, 1.21, -0.73], [1.23, -3.36, 0.75], [-0.51, 0.52, -2.22]]}, {"site": "O5", "mean": -3.25, "tensor": [[-1.82, 0.81, 1.09], [-0.03, -3.92, -2.58], [0.06, -1.45, -3.99]]}, {"site": "O6", "mean": -3.03, "tensor": [[-3.4, -1.24, 0.58], [-1.61, -3.51, 0.89], [0.54, 0.49, -2.16]]}, {"site": "O7", "mean": -4.03, "tensor": [[-5.09, 2.71, -1.41], [2.07, -4.07, 1.25], [-1.66, 1.83, -2.92]]}], "infrared_active_frequencies_cm-1": [75, 82, 90, 96, 104, 108, 119, 132, 142, 155, 167, 180, 188, 204, 221, 229, 240, 251, 267, 272, 277, 280, 296, 305, 351, 364, 393, 414, 447, 501, 509, 518, 534, 541, 655, 656], "permittivity_that_each_adds": [2.88, 1.89, 4.45, 1.93, 4.37, 1.82, 3.15, 4.99, 5.32, 1.51, 2.55, 0.46, 1.14, 1.99, 4.9, 0.87, 1.67, 2.46, 2.33, 0.34, 0.25, 2.13, 1.23, 0.15, 0.07, 0.04, 0.38, 0.13, 0.2, 0.11, 0.15, 0.92, 0.69, 0.94, 0.01, 0.18], "other_optical_frequencies_cm-1": [81, 87, 91, 104, 109, 133, 140, 152, 157, 174, 190, 202, 241, 248, 280, 281, 314, 341, 350, 354, 384, 406, 433, 440, 501, 519, 526, 602, 750, 758], "highest_polar_longitudinal_frequency_cm-1": 745}, "structure": {"cell": {"a": 5.581, "b": 6.809, "c": 8.735, "alpha": 76.15, "beta": 71.01, "gamma": 90.85}, "sites": [["Sr", "1a", 0, 0, 0], ["Sr", "2i", 0.2012, 0.8026, 0.6022], ["Sr", "2i", 0.4007, 0.5832, 0.1992], ["Ti", "1c", 0, 0.5, 0], ["Ti", "2i", 0.207, 0.2916, 0.6072], ["Ti", "2i", 0.3953, 0.0988, 0.1952], ["O", "1h", 0.5, 0.5, 0.5], ["O", "2i", 0.0959, 0.4356, 0.7808], ["O", "2i", 0.1243, 0.8724, 0.2913], ["O", "2i", 0.1952, 0.289, 0.0804], ["O", "2i", 0.2679, 0.2133, 0.4014], ["O", "2i", 0.3035, 0.7034, 0.9163], ["O", "2i", 0.38, 0.0973, 0.7026]], "relaxed_in": "r²SCAN+U (U = 1.4 eV on Ti)", "starting_structure": "a calculated one from the Materials Project"}, "ground_state": {"method": "r²SCAN+U", "program": "dft", "energy_above_hull_meV_per_atom": 62, "magnetic_order": "antiferromagnetic"}, "notes_on_the_results": {"notes": ["In r²SCAN+U the gap is under 0.3 eV, so the crystal was relaxed again in PBEsol+U, with a U of 4 eV on Ti. These results are for that crystal, and the structure that is given is the one from which it began. The new cell is 0.8% smaller, and its gap on the k-mesh is 0.63 eV.", "The k-mesh may be coarse for the vibrations. It wasn't refined further, since a small error in their forces would change the static permittivity by under 4%.", "The least direct gap is only 0.67 eV in PBEsol+U, whose gaps are usually too narrow, so the electronic permittivity and the figures that grow with it may be too large. In our tests r²SCAN's ε∞ was 7% above measurement in GaAs, but 29% in Cu₂O, whose band edge has d states.", "Of the 58.6 that the ions add to the mean permittivity, 5.32 comes from the vibration at 142 cm⁻¹ (kinetic energy 54% Sr and 36% O), 4.99 from that at 132 cm⁻¹ (52% O and 40% Sr) and 4.90 from that at 221 cm⁻¹ (58% O and 36% Ti). The lowest vibration that adds 0.1 or more is at 75 cm⁻¹ (51% O and 43% Sr), and adds 2.88. The polar vibrations' mean frequency, weighted by what each adds and taken over inverse squares, is 131 cm⁻¹.", "The lowest optical vibration's kinetic energy is 51% O and 43% Sr, and the highest one's 95% O.", "With so narrow a gap the electronic permittivity can be far off.", "The structure's symmetry forbids piezoelectricity.", "The remaining notes are on the crystal's structure and ground state.", "The lowest calculated mixture of competing phases rests on the fitted energy of Ti, with which that metal's compounds are usually off by 0.1 eV for each of its atoms, and seldom by over 0.3. Alloys and other metal-rich compounds of Ti are left out in r²SCAN+U, and one of them might lower the mixture."]}, "run_times": {"this_property": ["PBEsol+U single point, 4 runs (46 atoms, spin-polarised): from 11 s (18 k-points) to 73 s (96 k-points) on 16 vCPUs (AMD EPYC), summing to 2.5 min.", "PBEsol+U search for the lowest filling of the orbitals (46 atoms, 8 k-points, spin-polarised, light settings): 1.9 min on 16 vCPUs (AMD EPYC).", "PBEsol+U relaxation (46 atoms, 36 k-points, spin-polarised, 9 steps): 95 s on 16 vCPUs (AMD EPYC).", "PBEsol+U single point with band energies, 3 runs (46 atoms, 72 k-points, spin-polarised): from 62 s (bands at 15 k-points) to 2.4 min (bands at 125 k-points) on 16 vCPUs (AMD EPYC), summing to 4.9 min.", "PBEsol+U DFPT Γ-point phonons, permittivity and Born charges with their ground state (46 atoms, 72 k-points, further k-points of its own for the field's response, spin-polarised): 39 min on 16 vCPUs (AMD EPYC).", "Together these used 13 vCPU-hours."]}}